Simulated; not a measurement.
{"formula": "CaFePuO6", "space_group": "P-31c", "property": "relaxed structure and formation energy", "method": {"name": "r²SCAN+U (U = 2.5 eV on Fe)", "program": "dft", "known_error": "On oxides and halides with a U in our tests, it missed measured formation enthalpies by 0.03 eV per atom and volumes by 1% on average."}, "notes": ["A learned potential took the relaxation's first steps, and DFT finished it. No distortion of lower symmetry was looked for, except any that an order of spins or orbitals brings, so the crystal may be unstable against one.", "The values with spin–orbit coupling rest on a further run, with no atom moved and the spins started along c. All the others leave it out. With Pa to Cm we haven't tested the coupling's effect on the formation energy against measurement, and it can differ much between functionals and between programs.", "The hull is built from a list of measured and predicted phases of these elements, in the same method. Most of those were relaxed by a learned potential and then loosely by DFT, which in a few left the potential's cell as it was.", "The energies of the metals with a U, and of O₂, F₂ and Cl₂, each have a shift that is fitted to measured formation enthalpies.", "The density takes Pu's mass number as 244.", "Our list of phases has no other structure of this formula, so none was compared.", "A partly filled 5f shell has several states in r²SCAN, and a calculation can end in one that is up to 0.1 eV per atom above the lowest, with another gap and another ranking of the magnetic orders.", "The moments on plutonium are the spins alone, without the orbital moment, which opposes the spin and is usually as large or larger. The real moments on plutonium, and their order, may be quite different, or they may vanish.", "Plutonium has no stable isotope, so this crystal is radioactive.", "With spin–orbit coupling a gap in r²SCAN+U is usually too narrow, so it needn't be nearer the real one than the gap without.", "r²SCAN+U can choose the wrong magnetic order, or give one to a crystal that really has none."], "caution": "Some of these results are doubtful; see the notes after them.", "values": {"formation_energy_eV_per_atom": -2.474, "energy_above_hull_meV_per_atom": 54, "band_gap_eV": 1.57, "gap_is_direct": false, "least_direct_gap_eV": 1.69, "density_g_per_cm3": 5.97, "volume_Å3_per_atom": 13.47, "magnetic_order": "ferromagnetic", "kind_of_order_is_decided_in_this_method": false, "net_moment_μB_per_formula_unit": 6.0, "formation_energy_with_spin_orbit_eV_per_atom": -2.548, "band_gap_with_spin_orbit_eV": 1.35, "dimensions_of_bonding": 3, "is_polar": false, "nearest_neighbours_Å": {"Pu–O": 2.0, "Fe–O": 2.03, "Ca–O": 2.38}, "neighbours": {"Ca": "6 O at 2.38 Å [CaO₆ octahedron]", "Fe": "6 O at 2.03 Å [FeO₆ octahedron, angles 80 to 94°]", "Pu": "6 O at 2.00 Å [PuO₆ octahedron, angles 82 to 94°]", "O": "1 Pu at 2.00 Å, 1 Fe at 2.03 Å and 1 Ca at 2.38 Å"}, "shortest_distances_of_other_pairs_Å": {"Fe–Pu": 3.06, "Ca–Fe": 3.95, "Ca–Pu": 3.95}, "lowest_mixture_of_other_formulas": [{"formula": "CaPuO4", "space_group": "R-3m", "share_of_atoms": 0.667, "formation_energy_eV_per_atom": -3.083, "structure_is_by_analogy": true}, {"formula": "Fe2O3", "space_group": "R-3c", "share_of_atoms": 0.278, "formation_energy_eV_per_atom": -1.703, "structure_is_from": "the Materials Project"}, {"formula": "O2", "share_of_atoms": 0.056}], "energy_above_that_mixture_meV_per_atom": 54}, "structure": {"cell": {"a": 5.302, "c": 9.964}, "sites": [["Ca", "2b", 0, 0, 0], ["Fe", "2c", "1/3", "2/3", 0.25], ["Pu", "2d", "2/3", "1/3", 0.25], ["O", "12i", 0.0039, 0.3632, 0.6417]], "relaxed_in": "r²SCAN+U (U = 2.5 eV on Fe)", "before_relaxation": {"source": "a calculated one from the Alexandria database", "space_group": "P-31c", "cell": {"a": 5.344, "c": 10.123}, "sites": [["Ca", "2b", 0, 0, 0], ["Fe", "2c", "1/3", "2/3", 0.25], ["Pu", "2d", "2/3", "1/3", 0.25], ["O", "12i", 0.004, 0.3628, 0.6423]]}}, "notes_on_the_results": {"notes": ["Through its 6 O, Ca shares corners with 6 Fe and 6 Pu. Through its 6 O, Fe shares edges with 3 Pu, and corners with 6 Ca. Through its 6 O, Pu shares edges with 3 Fe, and corners with 6 Ca.", "The formation energy is relative to fcc Ca, Fe's fitted energy, distorted δ-Pu (not its usual form, antiferromagnetic in r²SCAN, unlike the real metal) and O₂'s fitted energy.", "The magnetic order is undecided, since the lowest states are too close to rank with confidence.", "Occupations of the d shells' natural orbitals, out of 1 for each spin, with U = 2.5 eV on Fe: Fe, majority 1.00 × 2, 0.99 × 3 and minority 0.27 × 2, 0.10 × 2, 0.08.", "The band gap is indirect, from a point near k = (0.65, −0.31, 0.07) to Γ. Both edges of the gap belong to the majority spin. The least direct gap within one spin lies at a point near k = (0.65, −0.31, 0.07). r²SCAN puts the filled 5f levels of plutonium too high and the empty ones too low, so the real gap may be much wider than r²SCAN's, as it was by 1.5 to 2 eV in our tests of three dioxides. Here k is in the reciprocal axes of the conventional cell."]}, "run_times": {"relaxation_and_ground_state": ["The learned potential PET-OMat, first guess at the structure, which DFT may not use (18 atoms): 11 s on 4 vCPUs (Intel Xeon).", "r²SCAN+U single point, 9 runs: from 9 s (18 atoms, 32 k-points, light settings) to 47 s (18 atoms, 48 k-points, spin-polarised) on 4 vCPUs (AMD EPYC), summing to 4.0 min.", "r²SCAN+U single point, 9 runs (spin-polarised): from 16 s (36 atoms, 16 k-points, light settings) to 40 s (36 atoms, 98 k-points) on 16 vCPUs (AMD EPYC), summing to 3.2 min.", "r²SCAN+U relaxation (18 atoms, 48 k-points, spin-polarised, 6 steps): 47 s on 16 vCPUs (AMD EPYC).", "r²SCAN+U single point with band energies, 3 runs (18 atoms, 196 k-points, spin-polarised): from 23 s (bands at 42 k-points) to 33 s (bands at 53 k-points) on 16 vCPUs, summing to 81 s.", "r²SCAN+U single point with band energies (18 atoms, 32 k-points, bands at 13 k-points, spin-polarised): 30 s on 4 vCPUs (AMD EPYC).", "r²SCAN+U+SOC single point with band energies, 2 runs (18 atoms, 32 k-points): 64 s (bands at 13 k-points) and 4.2 min (with a search for the band edges over many further k-points) on 16 vCPUs (AMD EPYC).", "Together these used 3.1 vCPU-hours."]}}